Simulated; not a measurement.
{"formula": "Hf3PdPt2ZnIn2", "space_group": "Amm2", "property": "optical response and colour of a metal", "method": {"name": "r²SCAN", "program": "dft", "known_error": "In our tests on 21 metals, its reflectance near 633 nm missed the measured one by 4 percentage points in the median, but by 19 to 28 in copper, TiN and AuAl₂, and in an earlier test by 38 in VN."}, "notes": ["The spectrum is that of independent particles, without local fields or spin–orbit coupling. The free electrons' damping isn't calculated, but taken as 0.1 eV. The transitions between bands are smeared by 0.1 eV, and their lifetimes, which would smooth peaks and dips, are left out.", "A reflectance is a flat surface's at normal incidence, and the colour is that of its mirror reflection in daylight. They and ε are means over polarisations. The film is free-standing and has that mean ε, and the sunlight is AM1.5G. The sphere is far smaller than the wavelength, and a value for a range is a mean over photon energy.", "The lowest plasmon is taken as the first energy at which ε₁ rises through zero with an ε₂ under 2, or under 5 if that zero is sharp. The strongest peak of energy loss can lie far higher. Over 8 eV ε₁ often grazes zero, so the plasmon can be many eV wide, and another zero could have counted. Its energy hasn't been tested against measurement."], "caution": "Some of these results are doubtful; see the notes after them.", "values": {"unscreened_plasma_energy_of_free_electrons_eV": 3.2, "least_unscreened_plasma_energy_over_polarisations_eV": 0.85, "polarisation_of_plasmon_and_onset": "along a", "lowest_plasmon_eV": 13.33, "interband_onset_eV": null, "reflectance_percent": {"450 nm": 53, "550 nm": 53, "633 nm": 55, "650 nm": 54}, "permittivity_at_633_nm": {"ε1": 12, "ε2": 28}, "interband_ε2": {"0.5 eV": 11, "0.75 eV": 23, "1 eV": 27, "1.25 eV": 22, "1.5 eV": 19, "2 eV": 29, "3 eV": 14, "5 eV": 11}, "colour_CIELAB": {"L*": 78, "a*": 1, "b*": 1, "C*": 2}, "sunlight_absorbed_by_an_opaque_piece_percent": 46, "daylight_through_a_10_nm_film_percent": 18, "width_of_hyperbolic_range_eV": 0.55, "absorption_of_a_small_sphere_in_water_um2_per_um3": {"400 to 700 nm": 12, "700 to 1350 nm": 4.5}, "mean_interband_ε2_from_800_to_2500_nm": 21}, "structure": {"cell": {"a": 3.432, "b": 12.951, "c": 7.441}, "sites": [["Hf", "2a", 0, 0, 0], ["Hf", "4d", 0, 0.1911, 0.3752], ["Pd", "2a", 0, 0, 0.5635], ["Pt", "4e", 0.5, 0.1654, 0.0887], ["Zn", "2b", 0.5, 0, 0.3083], ["In", "4e", 0.5, 0.1319, 0.719]], "relaxed_in": "r²SCAN", "starting_structure": "a calculated one from the Open Quantum Materials Database"}, "ground_state": {"method": "r²SCAN", "program": "dft", "energy_above_hull_meV_per_atom": 0, "magnetic_order": "none"}, "notes_on_the_results": {"notes": ["The free electrons' plasma energy is 3.20 eV (5.4 along a, 0.9 along b and 1.0 along c). The plasmon is given for light polarised along a, where the crystal conducts best. That polarisation's ε₁ first rises through zero at 1.17 eV, but with an ε₂ of 15 that is too damped to count as a plasmon. The lowest zero that is sharp, or has little loss, is the plasmon at 13.33 eV.", "Up to 8 eV, the mean ε₂ of the transitions between bands has local peaks of 29 at 0.9 eV and 29 at 2.0 eV. For light polarised along a, the ε₂ of the transitions between bands is already over 1 at 0.3 eV, the lowest energy that is looked at, so no onset is given. A clear window, in which it stays under 1 just above the plasmon, is looked for only where the plasmon lies under 5 eV.", "At 633 nm, depending on the polarisation, it reflects 51% along a, 58% along b and 55% along c, a contrast of 7 points.", "The absorption of a small sphere of it in water has no strong, clear peak between 0.5 and 5 eV, but rises to 43 μm² per μm³ by 5 eV. The sphere's plasmon needs ε₁ near −3.5 and a small ε₂.", "From 0.3 eV, the lowest energy that is looked at, to 0.85 eV the crystal is hyperbolic: ε₁ is negative for one polarisation and positive for another, and in both larger in size than ε₂. The loss matters least at 0.47 eV, where ε is −106 + 41i along a, 38 + 7.6i along b and 37 + 12i along c. Its upper end is set by the negative ε₁, and just beyond it ε is −16 + 16i along a.", "Its free electrons move almost only along one direction. Such a metal often opens a gap by a Peierls distortion, which needs a larger cell or less symmetry than the relaxation allows."]}, "run_times": {"this_property": ["r²SCAN single point with independent-particle optics (9 atoms, 396 k-points, 198-point k-mesh for the optics, 166 bands, k·p interpolation between the k-points): 4.8 min on 4 vCPUs (Intel Xeon)."]}}